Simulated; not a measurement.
{"formula": "EuCo2Al9", "space_group": "P6/mmm", "property": "surface energy and work function", "of": {"face": "(1 0 -1 0)", "termination": "half a plane of EuAl, with 2 Al at 1.45 Å beneath it as cut"}, "method": {"name": "r²SCAN on a slab", "program": "dft", "known_error": "In our r²SCAN tests on four faces of Fe and Ni, work functions were 0.25 to 1.0 eV too low, and Fe's mean surface energy matched measurement; other magnets' are untested."}, "notes": ["The slab was started in the crystal's magnetic order, and no other was tried at the face.", "The surface stress is rough: in our test on one face of a metal, it went from 0.8 to 1.9 N/m with the mesh and the thickness.", "The moments are sizes, for each element's outermost atoms, however deep those lie. Each is within a sphere whose radius is about 0.4 of its atom's shortest bond, so a change in that bond at the face changes the value by that alone.", "The cut leaves half of one plane on each side, and a face that ends in a whole plane can have very different values.", "The cut breaks 19.8 Al–Al (2.80 to 2.90 Å), 19.8 Eu–Al (3.49 Å) and 3.3 Co–Al (2.26 Å) bonds per nm², for the two new faces together.", "The slab is bare and stoichiometric. A learned potential (PET-OMat) chose its cut and starting positions, from which r²SCAN relaxed it. A reconstruction may have been missed, and no other thickness was tried.", "The remaining notes are on the crystal's structure and ground state.", "r²SCAN puts Eu's filled 4f levels too high, which narrows the gap of a compound of divalent Eu or closes it, and its volume can be 5% too small.", "r²SCAN can choose the wrong magnetic order in a metal."], "caution": "The crystal's structure or ground state is in some doubt; see the notes after the results.", "structure": {"cell": {"a": 7.818, "c": 3.882}, "sites": [["Eu", "1a", 0, 0, 0], ["Co", "2c", "1/3", "2/3", 0], ["Al", "3f", 0.5, 0, 0], ["Al", "6m", 0.2141, 0.4282, 0.5]], "relaxed_in": "r²SCAN", "starting_structure": "a measured one from the Crystallography Open Database", "slab": {"atoms": 48, "thickness_A": 13.5, "surface_cell": {"a": 3.88, "b": 15.64, "gamma": 90.0}}}, "values": {"surface_energy_J_per_m2": 1.43, "work_function_eV": 3.76, "tensile_surface_stress_averaged_over_directions_N_per_m": 0.4, "outer_atoms_move_out_from_slab_middle_A": {"Eu": -0.64, "Al": 0.12}, "moment_within_spheres_of_topmost_atoms_μB": {"Eu": 6.89}, "their_moment_within_spheres_in_the_crystal_μB": {"Eu": 6.92}}, "ground_state": {"method": "r²SCAN", "program": "dft", "energy_above_hull_meV_per_atom": 0, "magnetic_order": "ferromagnetic", "kind_of_order_is_decided_in_this_method": false}, "notes_on_the_results": {"notes": ["Another cut of this face gives 1.39 J/m², as the mean of its two sides.", "The remaining notes are on the crystal's structure and ground state.", "The magnetic order is undecided, since the lowest states are too close to rank with confidence."]}, "run_times": {"this_property": ["The learned potential PET-OMat, first guess at the structure, which DFT may not use (12 atoms): 7 s on 4 vCPUs (AMD EPYC).", "The learned potential PET-OMat, screening and relaxations of candidate slabs, 3 runs (at most 96 atoms): from 70 s (1 face) to 3.1 min (9 faces) on 16 vCPUs (AMD EPYC), summing to 5.9 min.", "r²SCAN relaxation in a fixed cell, 5 runs (spin-polarised, cell with vacuum): from 82 s (36 atoms, 25 k-points, 5 steps) to 4.0 min (48 atoms, 30 k-points, 5 steps) on 16 vCPUs (Intel Xeon), summing to 12 min.", "r²SCAN single point, 9 runs (spin-polarised): from 12 s (12 atoms, 833 k-points) to 4.5 min (48 atoms, 56 k-points, cell with vacuum) on 16 vCPUs (Intel Xeon), summing to 19 min.", "Together these used 10 vCPU-hours.", "These runs were for 5 cuts of its faces together."]}}